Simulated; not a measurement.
{"formula": "NiSiAsP2", "space_group": "Cm", "property": "optical response and colour of a metal", "method": {"name": "r²SCAN", "program": "dft", "known_error": "In our tests on 21 metals, its reflectance near 633 nm missed the measured one by 4 percentage points in the median, but by 19 to 28 in copper, TiN and AuAl₂, and in an earlier test by 38 in VN."}, "notes": ["The spectrum is that of independent particles, without local fields or spin–orbit coupling. The free electrons' damping isn't calculated, but taken as 0.1 eV. The transitions between bands are smeared by 0.1 eV, and their lifetimes, which would smooth peaks and dips, are left out.", "A reflectance is a flat surface's at normal incidence, and the colour is that of its mirror reflection in daylight. They and ε are means over polarisations. The film is free-standing and has that mean ε, and the sunlight is AM1.5G. The sphere is far smaller than the wavelength, and a value for a range is a mean over photon energy. The dip is the lowest clear local minimum from 390 to 750 nm, and its place is only rough.", "The lowest plasmon is taken as the first energy at which ε₁ rises through zero with an ε₂ under 2, or under 5 if that zero is sharp. The strongest peak of energy loss can lie far higher. Over 8 eV ε₁ often grazes zero, so the plasmon can be many eV wide, and another zero could have counted. Its energy hasn't been tested against measurement."], "values": {"unscreened_plasma_energy_of_free_electrons_eV": 4.23, "least_unscreened_plasma_energy_over_polarisations_eV": 3.82, "polarisation_of_plasmon_and_onset": "in the direction in which the crystal conducts best", "lowest_plasmon_eV": 19.66, "interband_onset_eV": null, "reflectance_percent": {"450 nm": 44, "550 nm": 46, "633 nm": 43, "650 nm": 42}, "permittivity_at_633_nm": {"ε1": 13, "ε2": 14}, "dip_in_reflectance": {"wavelength_nm": 410, "reflectance_percent": 42}, "interband_ε2": {"0.5 eV": 13, "0.75 eV": 18, "1 eV": 17, "1.25 eV": 14, "1.5 eV": 9.5, "2 eV": 14, "3 eV": 14, "5 eV": 14}, "colour_CIELAB": {"L*": 73, "a*": -3, "b*": 2, "C*": 3}, "sunlight_absorbed_by_an_opaque_piece_percent": 54, "daylight_through_a_10_nm_film_percent": 27, "width_of_hyperbolic_range_eV": 0.0, "absorption_of_a_small_sphere_in_water_um2_per_um3": {"400 to 700 nm": 10, "700 to 1350 nm": 6.8}, "mean_interband_ε2_from_800_to_2500_nm": 15}, "structure": {"cell": {"a": 10.028, "b": 3.595, "c": 4.828, "beta": 110.58}, "sites": [["Ni", "2a", 0, 0, 0], ["Si", "2a", 0.2181, 0, 0.3515], ["As", "2a", 0.4381, 0, 0.2663], ["P", "2a", 0.5679, 0, 0.7799], ["P", "2a", 0.7692, 0, 0.6754]], "relaxed_in": "r²SCAN", "starting_structure": "a calculated one from the Alexandria database"}, "ground_state": {"method": "r²SCAN", "program": "dft", "energy_above_hull_meV_per_atom": 80, "magnetic_order": "none"}, "notes_on_the_results": {"notes": ["The free electrons' plasma energy is 4.23 eV (4.9 at 27° from c, 3.9 along b and 3.8 at 48° from a). The plasmon is given for light polarised in the direction in which the crystal conducts best. That polarisation's ε₁ first rises through zero at 1.34 eV, but with an ε₂ of 13 that is too damped to count as a plasmon. The lowest zero that is sharp, or has little loss, is the plasmon at 19.66 eV.", "Up to 8 eV, the mean ε₂ of the transitions between bands has local peaks of 18 at 0.8 eV and 18 at 3.5 eV. For light polarised in the direction in which the crystal conducts best, the ε₂ of the transitions between bands is already over 1 at 0.3 eV, the lowest energy that is looked at, so no onset is given. A clear window, in which it stays under 1 just above the plasmon, is looked for only where the plasmon lies under 5 eV.", "At 633 nm, depending on the polarisation, the reflectance runs from 40 to 48%, a contrast of 8 points.", "Between 0.5 and 5 eV, a small sphere of it in water absorbs with its most prominent peak at 1.36 eV, where its cross-section for each volume is 8.8 μm² per μm³ and ε is 0.84 + 13i for the polarisation that absorbs most. By 5 eV that cross-section has risen further, to 37. The sphere's plasmon needs ε₁ near −3.5 and a small ε₂.", "From 4.21 eV to 5.42 eV, ε₁ is negative for one polarisation and positive for another, and that is the widest of several such stretches. But to count as hyperbolic it has to be larger in size than ε₂ in both, and no such range is 0.05 eV wide. Within that stretch it comes nearest at 4.88 eV, where ε is −3.7 + 15i at 15° from a and 2.4 + 12i along b."]}, "run_times": {"this_property": ["r²SCAN single point with independent-particle optics (5 atoms, 720 k-points, 55 bands, k·p interpolation between the k-points): 66 s on 4 vCPUs (Intel Xeon)."]}}